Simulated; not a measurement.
{"formula": "Pb2(PO4)I", "space_group": "P2_1/c", "property": "relaxed structure and formation energy", "method": {"name": "r²SCAN", "program": "dft", "known_error": "On oxides and halides in our tests, it missed measured formation enthalpies by 0.07 eV per atom and volumes by 1% on average. Its competing phases and elements may have used any of our builds. Put on one zero, their energies agreed within 0.13 meV per atom in nine of ten, but about one magnetic run in fifty ended in another state."}, "notes": ["A learned potential took the relaxation's first steps, and DFT finished it. No distortion of lower symmetry was looked for, except any that an order of spins or orbitals brings, so the crystal may be unstable against one.", "The values with spin–orbit coupling rest on a further run, with no atom moved. All the others leave it out. In our tests on four compounds of Pb, formation energies lay 0.12 eV per atom below measured enthalpies on average without the coupling, and 0.03 below with it.", "The hull is built from a list of measured and predicted phases of these elements, in the same method. Most of those were relaxed by a learned potential and then loosely by DFT, which in a few left the potential's cell as it was.", "Without spin–orbit coupling, which lowers free atoms of Tl, Pb, Bi and Po, the cohesive energy is too high.", "A label such as Pb1 counts that element's sites, in the structure's order.", "Our list of phases has no other structure of this formula, so none was compared.", "The gap in r²SCAN is typically 20 to 30% too narrow, by our tests.", "With spin–orbit coupling a gap in r²SCAN is usually too narrow, so it needn't be nearer the real one than the gap without."], "caution": "Some of these results are doubtful; see the notes after them.", "structure": {"cell": {"a": 9.169, "b": 8.771, "c": 8.648, "beta": 111.19}, "sites": [["Pb", "4e", 0.1522, 0.2029, 0.0441], ["Pb", "4e", 0.2694, 0.6752, 0.975], ["P", "4e", 0.0401, 0.5496, 0.2307], ["O", "4e", 0.0825, 0.5969, 0.4144], ["O", "4e", 0.0926, 0.1153, 0.7268], ["O", "4e", 0.1137, 0.6664, 0.1463], ["O", "4e", 0.1402, 0.0618, 0.3594], ["I", "4e", 0.4991, 0.0621, 0.7513]], "relaxed_in": "r²SCAN", "before_relaxation": {"source": "a calculated one from the Materials Project", "space_group": "P2_1/c", "cell": {"a": 9.143, "b": 8.792, "c": 8.612, "beta": 111.4}, "sites": [["Pb", "4e", 0.1539, 0.202, 0.0458], ["Pb", "4e", 0.2691, 0.6751, 0.9743], ["P", "4e", 0.0399, 0.5497, 0.2316], ["O", "4e", 0.0836, 0.5963, 0.4164], ["O", "4e", 0.0898, 0.1154, 0.7267], ["O", "4e", 0.1155, 0.665, 0.1482], ["O", "4e", 0.1407, 0.064, 0.3588], ["I", "4e", 0.499, 0.0629, 0.7527]]}}, "values": {"formation_energy_eV_per_atom": -1.84, "energy_above_hull_meV_per_atom": 0, "cohesive_energy_eV_per_atom": 4.55, "band_gap_eV": 3.28, "gap_is_direct": false, "least_direct_gap_eV": 3.35, "density_g_per_cm3": 6.52, "volume_Å3_per_atom": 20.26, "magnetic_order": "none", "formation_energy_with_spin_orbit_eV_per_atom": -1.754, "band_gap_with_spin_orbit_eV": 2.73, "least_direct_gap_with_spin_orbit_eV": 2.75, "dimensions_of_bonding": 3, "is_polar": false, "nearest_neighbours_Å": {"P–O": 1.53, "Pb–O": 2.4, "Pb–I": 3.29}, "neighbours": {"Pb1": "7 O at 2.44 to 3.03 Å and 2 I at 3.67 and 3.83 Å", "Pb2": "5 O (3 at 2.40 to 2.56 and 2 at 3.02 to 3.19 Å) and 3 I (1 at 3.29, 1 at 3.43 and 1 at 3.51 Å)", "P": "4 O (1 at 1.53, 2 at 1.55 and 1 at 1.56 Å)", "O1": "1 P at 1.55 Å and 3 Pb (1 at 2.49, 1 at 2.56 and 1 at 2.84 Å)", "O2 and O4": "1 P at 1.53 to 1.56 Å and 2 Pb at 2.42 to 2.71 Å", "O3": "1 P at 1.55 Å and 3 Pb (1 at 2.40, 1 at 2.66 and 1 at 3.02 Å)", "I": "5 Pb at 3.29 to 3.83 Å"}, "shortest_distances_of_other_pairs_Å": {"Pb–P": 3.23, "Pb–Pb": 3.96}, "lowest_mixture_of_other_formulas": [{"formula": "Pb3(PO4)2", "space_group": "C2/c", "share_of_atoms": 0.812, "formation_energy_eV_per_atom": -2.068, "structure_is_from": "the Materials Project"}, {"formula": "PbI2", "space_group": "P6_3mc", "share_of_atoms": 0.188, "formation_energy_eV_per_atom": -0.768, "structure_is_from": "the Materials Project"}], "energy_above_that_mixture_meV_per_atom": -16}, "notes_on_the_results": {"notes": ["Through its 7 O and 2 I, Pb1 shares a face with 1 Pb, edges with 8 Pb and 3 P, and corners with 3 Pb and 1 P. Through its 5 O and 3 I, Pb2 shares a face with 1 Pb, edges with 8 Pb and 2 P, and corners with 3 Pb and 1 P. Through its 4 O, P shares edges with 5 Pb, and corners with 2 Pb.", "The formation energy is relative to fcc Pb, black P (measured enthalpies usually start from red P or else from white P, which lies higher), O₂ molecules and solid I₂.", "The relaxed crystal is itself among the listed phases, one from the Materials Project, and the Materials Project or the COD lists a sample in its space group.", "No moments survive from a start with parallel spins.", "The band gap is indirect, from a point near k = (0.33, 0, −0.47) to Γ. The least direct gap lies at Γ. Here k is in the reciprocal axes of the conventional cell.", "Its band edges weren't searched for again with spin–orbit coupling, so its gap with that may be too wide."]}, "run_times": {"relaxation_and_ground_state": ["The learned potential PET-MAD, first guess at the structure, which DFT may not use (32 atoms): 15 s on 4 vCPUs (AMD EPYC).", "r²SCAN single point (32 atoms, 16 k-points, spin-polarised): 16 s on 16 vCPUs (AMD EPYC).", "r²SCAN single point (32 atoms, 12 k-points): 20 s on 4 vCPUs (AMD EPYC).", "r²SCAN relaxation, 2 runs (32 atoms): 23 s (16 k-points, 8 steps) and 23 s (72 k-points, 2 steps) on 16 vCPUs (AMD EPYC).", "r²SCAN single point with band energies, 3 runs (32 atoms, 16 k-points): from 17 s (bands at 21 k-points) to 28 s (bands at 47 k-points) on 16 vCPUs (AMD EPYC), summing to 67 s.", "r²SCAN+SOC single point with band energies (32 atoms, 12 k-points, bands at 14 k-points): 31 s on 16 vCPUs (AMD EPYC).", "Together these used 45 vCPU-minutes."]}}